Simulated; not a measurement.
{"formula": "MgNiZn2", "space_group": "I4/mmm", "property": "orbital make-up of the electronic states", "method": {"name": "r²SCAN, with Löwdin's projections of the states", "program": "our DFT code", "known_error": "In our tests on 61 crystals, our DFT code and VASP agreed within 0.05 eV on a centre and 1 point on a share nine times in ten, but another choice of orbitals often changes a share by 10 to 60% of itself, and typically moves a centre by 0.1 eV, or by 0.3 for an early metal's d and 0.7 for a metal's p."}, "notes": ["Our DFT code projects the states on free atoms' orbitals, made orthogonal by Löwdin's method, and our own script averages over energy, so counts and shares are approximate.", "A shell's centre is the mean energy of the middle 80% of its filled states, over all its element's atoms, and its marks are the means around their 10% and 90% points. Its count includes its share of the bonds, so a formally empty shell has one too.", "In our tests against measurement (in arXiv:1505.05245 and arXiv:2007.11150), r²SCAN put the d states of Zn and Cd 1.6 to 3.2 eV too high.", "Energies are from the Fermi level, and states are counted down to −12 eV, or −17 for Zn 3d. A shell may have gaps between its marks, so its centre is a mean and needn't be a level. Weight in a distant band can pull a mark far out, and the centre too.", "Densities of states are of both spins, and are converged to about 5%, except beside narrow peaks and in dips. Those at the Fermi level are averaged over about 0.1 eV, so beside a steep edge they take in its tail."], "caution": "Some of these results are doubtful; see the notes after them.", "structure": {"cell": {"a": 3.711, "c": 7.889}, "sites": [["Mg", "2a", 0, 0, 0], ["Ni", "2b", 0, 0, 0.5], ["Zn", "4d", 0, 0.5, 0.25]], "relaxed_in": "r²SCAN", "starting_structure": "a calculated one from the Alexandria database"}, "values": {"filled_shells": {"Ni 3d": {"electrons_per_atom": 9.1, "centre_eV": -1.7, "lower_mark_eV": -2.7, "upper_mark_eV": -1.0}, "Zn 3d": {"electrons_per_atom": 10.0, "centre_eV": -7.65, "lower_mark_eV": -8.1, "upper_mark_eV": -7.2}}, "states_at_the_fermi_level_per_eV_per_atom": 0.25, "mean_states_per_eV_per_atom_in_ranges_from_the_fermi_level": {"−1.5 to 0 eV": 0.69, "−0.3 to 0 eV": 0.28, "0 to 0.3 eV": 0.22, "0 to 1.5 eV": 0.25}, "shares_at_the_fermi_level_percent": {"Ni 3d": 34, "Zn 3d": 1, "the rest": 65}, "states_at_the_fermi_level_per_eV_per_atom_of_its_element": {"Ni 3d": 0.34, "Zn 3d": 0.005}}, "ground_state": {"method": "r²SCAN", "program": "our DFT code", "energy_above_hull_meV_per_atom": 89, "magnetic_order": "none"}, "notes_on_the_results": {"notes": ["Within 1.5 eV of the Fermi level the density of states, per eV and atom and averaged over about 0.1 eV, is highest (1.82) at the lower end of that range. Within 1.5 eV of the Fermi level it is lowest (0.19) at +0.70 eV.", "The rest of the states lies in shells that aren't named, such as most elements' outer s, or in no orbital, as between the atoms. At the Fermi level it is so large that the named shells are a poor description. Most metals' empty p shells aren't projected on, so their neighbours' counts and shares take in part of that weight."]}, "run_times": {"this_property": ["Our DFT code, r²SCAN single point with density of states (4 atoms, 11×11×11 k-mesh, 20×20×20 k-mesh for the density of states): 34 s on 4 vCPUs (Intel Xeon)."]}}